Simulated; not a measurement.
{"formula": "KAg2PS4", "space_group": "I-42m", "property": "an insulator's gap by self-consistent GW, with excitons in the screening", "method": {"name": "QSGW with the vertex, starting from the crystal as relaxed in r²SCAN", "program": "VASP 6.6.1; our DFT code", "as_run": ["QSGW with the vertex, by VASP on top of our DFT code's G₀W₀, on the structure that r²SCAN relaxed in our DFT code, without spin–orbit coupling or phonons. Starting from HSE06, the levels and orbitals are iterated in both G and the screening, first plainly and then with the attraction between electrons and holes in the screening."], "by_quantity": ["band gap, least direct gap: QSGW with the vertex"], "in_general": "Quasiparticle self-consistent GW, with a vertex that adds the attraction between electrons and holes to its screening, and so removes most of plain QSGW's excess. A like method missed measured gaps by 0.3 eV on average over 101 crystals (Großmann and colleagues, 2025). Spin–orbit coupling and phonons, which both narrow gaps, are left out. Our DFT code calculates the first step and VASP the further cycles. Our own scripts extrapolate the first step in plane waves and k-points, add the cycles' change, corrected for their coarse mesh, and interpolate onto denser bands.", "caveats": ["The vertex's step is from 8 k-points, with 29 filled bands and 43 empty ones. The numerical error is about ±0.20 eV, its largest part from the vertex's bands and cycles."]}, "notes": ["QSGW with the vertex, by VASP on top of our DFT code's G₀W₀, on the structure that r²SCAN relaxed in our DFT code, without spin–orbit coupling or phonons. Starting from HSE06, the levels and orbitals are iterated in both G and the screening, first plainly and then with the attraction between electrons and holes in the screening.", "The attraction between electrons and holes makes the electrons screen more strongly, and that is what narrows the gap."], "values": {"band_gap_by_QSGW_with_the_vertex_in_eV": 2.76, "least_direct_gap_by_QSGW_with_the_vertex_in_eV": 3.47}, "structure": {"cell": {"a": 6.632, "c": 8.247}, "sites": [["K", "2a", 0, 0, 0], ["Ag", "4d", 0, 0.5, 0.25], ["P", "2b", 0, 0, 0.5], ["S", "8i", 0.1813, 0.1813, 0.3601]], "relaxed_in": "r²SCAN", "starting_structure": "a measured one from the Crystallography Open Database"}, "notes_on_the_results": {"notes": ["Band gap by QSGW with the vertex: 2.76 eV, indirect, from the zone-boundary point k = (0, 0, 1) to Γ. The least direct gap is 3.47 eV, at the zone-boundary point k = (0, 0, 1). Here k is in the reciprocal axes of the conventional cell.", "Between the two edge states HSE06 gives a gap of 2.28 eV, one step of GW from it gives 2.77, QSGW gives 3.13 and QSGW with the vertex gives 2.76."], "on_the_method": {"uncertainty_of_the_calculation": {"band gap": "0.2 eV"}}}, "run_times": {"this_calculation": ["Our DFT code, G₀W₀@HSE06 quasiparticle energies with their ground state, 2 runs (8 atoms, 450 bands, 100 eV screening cutoff): 32 s (16 k-points) and 62 s (32 k-points) on 4 vCPUs (AMD EPYC).", "Our DFT code, G₀W₀@r²SCAN quasiparticle energies with their ground state, 4 runs (8 atoms, 4 k-points): from 13 s (911 bands, 165 eV screening cutoff) to 34 s (1,765 bands, 260 eV screening cutoff) on 4 vCPUs, summing to 92 s.", "Our DFT code, r²SCAN single point with band energies (8 atoms, 75 k-points, bands at 5 k-points): 7 s on 4 vCPUs (Intel Xeon)."]}}